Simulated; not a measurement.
{"formula": "CsVMoO6", "space_group": "P3", "property": "band gap", "method": {"name": "HSE06, without phonons or spin–orbit coupling, but for the values that name the coupling", "program": "dft"}, "structure": {"cell": {"a": 5.112, "c": 6.699}, "sites": [["Cs", "1a", 0, 0, 0], ["V", "1b", "1/3", "2/3", 0.4411], ["Mo", "1c", "2/3", "1/3", 0.5375], ["O", "3d", 0.0019, 0.5967, 0.3282], ["O", "3d", 0.0064, 0.3932, 0.6537]], "relaxed_in": "r²SCAN", "starting_structure": "a calculated one from the Alexandria database"}, "values": {"band_gap_eV": 4.26, "gap_type": "indirect", "valence_top_at": "Γ", "conduction_bottom_at": "M", "least_direct_gap_eV": 4.33, "least_direct_gap_at": "L", "band_gap_with_spin_orbit_eV": 4.25}, "ground_state": {"method": "r²SCAN", "program": "dft", "energy_above_hull_meV_per_atom": 48, "band_gap_eV": 3.18, "magnetic_order": "none"}, "notes_on_the_results": {"notes": ["The gap with spin–orbit coupling is HSE06's, less the 0.01 eV that the coupling takes from the gap in r²SCAN on this structure."], "on_the_method": {"known_error": "In our tests on 35 oxides of early transition metals to which it gave over 4 eV, HSE06's gap was always wider than the measured one, mostly an edge of absorption, by 1.0 eV on average."}}, "run_times": {"this_property": ["HSE06 single point with band energies (9 atoms, 36 k-points, bands at 2 k-points): 17 s on 16 vCPUs (Intel Xeon).", "r²SCAN+SOC single point with band energies (9 atoms, 72 k-points, with a search for the band edges over many further k-points): 27 s on 16 vCPUs (Intel Xeon).", "Together these used 12 vCPU-minutes.", "Of these, the runs added for a study of the band edges with spin–orbit coupling (methods run: r²SCAN+SOC) used 7.2 vCPU-minutes.", "A calculation may also rest on runs that weren't added for it."]}}